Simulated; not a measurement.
{"formula": "Y4CoGa3", "space_group": "Pmm2", "property": "magnetic ground state among collinear orders", "method": {"name": "r²SCAN", "program": "dft", "known_error": "On metals of V to Ni other than oxides and halides in our tests, it told rightly whether a magnet has a net moment or is an antiferromagnet in 82 of 96, made strong magnets' net moments 14% too large on average, and gave moments to 13 of 22 that have no magnetic order. Its competing phases and elements may have used any of our builds. Put on one zero, their energies agreed within 0.13 meV per atom in nine of ten, but about one magnetic run in fifty ended in another state."}, "notes": ["The moments are spins alone, and a site's is that within a sphere whose radius is about 0.4 of its atom's shortest bond.", "A label such as Y3 counts that element's sites, in the structure's order.", "The polarisation is averaged over about 0.1 eV.", "Moments that are too large can reverse the polarisation's sign, as they do in iron.", "r²SCAN puts the magnetic metals Cr, Fe and Co too low in energy beside many of their compounds, so one that has been made can seem unstable, most of all where that element is among its competing phases.", "In our tests r²SCAN made most magnetic metals' net moments too large, a few by over half. A weak moment can be several times too large, and even a large one may not be real."], "caution": "Some of these results are doubtful; see the notes after them.", "structure": {"cell": {"a": 4.121, "b": 4.157, "c": 10.808}, "sites": [["Y", "1a", 0, 0, 0], ["Y", "1b", 0, 0.5, 0.2944], ["Y", "1c", 0.5, 0, 0.5168], ["Y", "1d", 0.5, 0.5, 0.7908], ["Co", "1a", 0, 0, 0.7145], ["Ga", "1b", 0, 0.5, 0.5828], ["Ga", "1c", 0.5, 0, 0.2242], ["Ga", "1d", 0.5, 0.5, 0.0795]], "relaxed_in": "r²SCAN", "starting_structure": "a calculated one from the Alexandria database"}, "values": {"magnetic_order": "ferromagnetic", "kind_of_order_is_decided_in_this_method": true, "net_moment_μB_per_formula_unit": 1.02, "magnetisation_T": 0.064, "site_moments_μB": {"Y3": -0.06, "Y4": -0.12, "Co": 1.6}, "spin_polarisation_at_fermi_level_percent": 10, "list_of_orders": [{"order": "parallel spins", "energy_meV_per_magnetic_atom": 0}, {"order": "spins opposed in none of the Co–Co pairs at 4.12 Å, none at 4.16 Å and all at 10.81 Å", "energy_meV_per_magnetic_atom": 3.3}, {"order": "spins opposed in none of the Co–Co pairs at 4.12 Å, half at 4.16 Å and none at 10.81 Å", "energy_meV_per_magnetic_atom": 27}, {"order": "spins opposed in none of the Co–Co pairs at 4.12 Å, all at 4.16 Å and all at 10.81 Å", "energy_meV_per_magnetic_atom": 39}, {"order": "spins opposed in all of the Co–Co pairs at 4.12 Å, none at 4.16 Å and none at 10.81 Å", "energy_meV_per_magnetic_atom": 74}]}, "ground_state": {"method": "r²SCAN", "program": "dft", "energy_above_hull_meV_per_atom": 69}, "notes_on_the_results": {"notes": ["By their coarse meshes of k-points, the list's energies can be several meV off.", "This is the lowest state found from ten collinear starts. The list's distances and energies, per Co, are from rougher runs with fewer k-points, on the structure relaxed from parallel spins. With the full k-points, and relaxed only where that promised a gain, the best other state lies 4.9 meV per Co higher. The list leaves out further states, from +40 up."]}}